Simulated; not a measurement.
{"formula": "TmCr4Al8", "space_group": "I4/mmm", "property": "surface energy and work function", "of": {"face": "(1 1 0)", "termination": "half a plane of Cr, with 2 Al at 0.97 Å beneath it as cut"}, "method": {"name": "r²SCAN on a slab", "program": "our DFT code", "known_error": "In our r²SCAN tests on four faces of Fe and Ni, work functions were 0.25 to 1.0 eV too low, and Fe's mean surface energy matched measurement; other magnets' are untested."}, "notes": ["The slab was started in the crystal's magnetic order, and no other was tried at the face.", "The surface stress is rough: in our test on one face of a metal, it went from 0.8 to 1.9 N/m with the mesh and the thickness.", "The moments are sizes, for each element's outermost atoms, however deep those lie. Each is within a sphere whose radius is about 0.4 of its atom's shortest bond, so a change in that bond at the face changes the value by that alone.", "The cut leaves half of one plane on each side, and a face that ends in a whole plane can have very different values.", "The cut breaks 30.4 Al–Al (2.73 to 3.23 Å), 24.3 Cr–Al (2.60 to 2.74 Å) and 6.1 Tm–Cr (3.43 Å) bonds per nm², for the two new faces together.", "The slab is bare and stoichiometric. A learned potential (PET-OMat) chose its cut and starting positions, from which r²SCAN relaxed it. A reconstruction may have been missed, and no other thickness was tried.", "The remaining notes are on the crystal's structure and ground state.", "Tm is calculated as trivalent, with its 4f electrons held in the core, so their moment and levels are left out. Its PAW file is pslibrary's, regenerated with an added f projector that was set by agreement with VASP.", "r²SCAN puts the magnetic metals Cr, Fe and Co too low in energy beside many of their compounds, so one that has been made can seem unstable, most of all where that element is among its competing phases.", "r²SCAN can give a metal moments that are too large, or that the real one lacks, and can choose the wrong order."], "structure": {"cell": {"a": 8.976, "c": 5.179}, "sites": [["Tm", "2a", 0, 0, 0], ["Cr", "8f", 0.25, 0.25, 0.25], ["Al", "8i", 0.3479, 0, 0], ["Al", "8j", 0.2754, 0.5, 0]], "relaxed_in": "r²SCAN", "starting_structure": "a calculated one from the Materials Project", "slab": {"atoms": 52, "thickness_A": 12.7, "surface_cell": {"a": 5.18, "b": 12.69, "gamma": 90.0}}}, "values": {"surface_energy_J_per_m2": 1.78, "work_function_eV": 4.29, "tensile_surface_stress_averaged_over_directions_N_per_m": 1.4, "outer_atoms_move_out_from_slab_middle_A": {"Cr": -0.1}, "moment_within_spheres_of_topmost_atoms_μB": {"Cr": 3.4}, "their_moment_within_spheres_in_the_crystal_μB": {"Cr": 2.86}}, "ground_state": {"method": "r²SCAN", "program": "our DFT code", "energy_above_hull_meV_per_atom": 2, "magnetic_order_without_4f_moments": "antiferromagnetic"}, "notes_on_the_results": {"notes": ["Another cut of this face gives 1.77 J/m², as the mean of its two sides."]}, "run_times": {"this_property": ["The learned potential PET-OMat, first guess at the structure, which DFT may not use (26 atoms): 11 s on 4 vCPUs (Intel Xeon).", "The learned potential PET-OMat, screening and relaxations of candidate slabs, 4 runs: from 40 s (at most 96 atoms, 1 face) to 2.5 min (at most 200 atoms, 6 faces) on 16 vCPUs (AMD EPYC), summing to 6.6 min.", "Our DFT code, r²SCAN relaxation in a fixed cell, 5 runs (spin-polarised, cell with vacuum): from 83 s (52 atoms, 21 k-points, 7 steps) to 6.4 min (78 atoms, 20 k-points, 6 steps) on 16 vCPUs (AMD EPYC), summing to 16 min.", "Our DFT code, r²SCAN single point, 8 runs (spin-polarised): from 1.7 min (52 atoms, 55 k-points, cell with vacuum) to 8.2 min (78 atoms, 42 k-points, cell with vacuum) on 16 vCPUs, summing to 30 min.", "Together these used 14 vCPU-hours.", "These runs were for 5 cuts of its faces together."]}}